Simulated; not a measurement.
{"formula": "Rb3La3CeS8", "space_group": "R-3m", "property": "refractive index and optical absorption", "method": {"name": "r²SCAN+rVV10 by independent particles, moved to HSE06's gap, without excitons, local fields, phonons or spin–orbit coupling", "program": "dft", "known_error": "In our tests on 54 crystals with direct gaps over 1.2 eV, it missed the refractive index measured below the gap by 3% on average, while Abbe numbers were about a quarter too high, and absorption near the edge was often only half the measured."}, "notes": ["The onsets share the error of HSE06's gap. In our three tests on gaps that end in an empty f level, HSE06 without spin–orbit coupling lay 0 to 1.1 eV above the measured optical gap.", "Coordinates of k are in the reciprocal axes of the conventional cell.", "The remaining notes are on the crystal's structure and ground state.", "r²SCAN leaves the 4f electron of trivalent Ce at the Fermi level, which can make an insulator a metal. A partly filled 4f shell has several states in r²SCAN, and a calculation can end in one that is up to 0.1 eV per atom above the lowest.", "The gap in r²SCAN+rVV10 is typically 20 to 30% too narrow, by our tests."], "caution": "Some of these results are doubtful; see the notes after them.", "values": {"refractive_index_at_long_wavelengths": 2.1, "electronic_permittivity": 4.42, "refractive_index_at_589_nm": 2.22, "refractive_index_at_589_nm_by_polarisation": {"across c": 2.3, "along c": 2.07}, "birefringence_at_long_wavelengths": 0.164, "birefringence_at_589_nm": 0.224, "abbe_number": null, "onset_of_direct_absorption_at_1_per_μm_eV": 2.81, "onset_above_band_gap_eV": 0.2, "onset_of_direct_absorption_at_10_per_μm_eV": 2.93, "direct_absorption_at_589_nm_per_μm": 0, "efficiency_of_an_ideal_solar_cell_0.5_μm_thick_by_direct_absorption_percent": 6.7}, "structure": {"cell": {"a": 8.486, "c": 22.986}, "sites": [["Rb", "9d", 0.5, 0, 0.5], ["La", "9e", 0.5, 0, 0], ["Ce", "3a", 0, 0, 0], ["S", "6c", 0, 0, 0.2666], ["S", "18h", 0.1584, 0.8416, 0.0635]], "relaxed_in": "r²SCAN+rVV10", "starting_structure": "a calculated one from the Alexandria database"}, "ground_state": {"method": "r²SCAN+rVV10", "program": "dft", "energy_above_hull_meV_per_atom": 35, "magnetic_order": "none"}, "notes_on_the_results": {"notes": ["Every transition is moved up by 1.10 eV, which makes the least direct gap 2.67 eV, as in HSE06. The band gap in HSE06 is 2.62 eV, and without phonons nothing is absorbed between the two.", "The transition across r²SCAN+rVV10's least direct gap, at the zone-boundary point k = (0, 0.5, 1), is forbidden or nearly so: its Kane energy 2|p|²/m is under 0.01 eV. The first transition at that point whose mean Kane energy is 1 eV or more lies 2.19 eV higher.", "Some polarisation reaches 1 per μm at 2.80 eV, and at 2.89 eV all of them do, a spread of 0.09 eV. By axis, it is first reached at 2.80 eV across c and 2.89 eV along c.", "Up to 10 eV, the mean ε₂, smoothed by 0.1 eV, has peaks of 1.9 at 3.2 eV, 4.5 at 5.1 eV and 6.5 at 8.0 eV.", "The mean index rises by 0.1380 from 656 to 486 nm, for an Abbe number of 8.9, which doesn't count, since the crystal absorbs at or near those wavelengths.", "Sunlight (AM1.5G) offers 4.8 mA/cm² above the band gap of 2.62 eV, of which a film 500 nm thick on a mirror, with no reflection at its front, absorbs 3.2. With only the radiative loss of a perfect absorber with that gap, a film's efficiency would be 6.7%.", "r²SCAN+rVV10 misplaces the f levels of La and Ce, so the transitions from or to them are unreliable.", "Spin–orbit coupling, which is left out, narrows the band gap by 0.09 eV, and may move the onsets by as much.", "The remaining notes are on the crystal's structure and ground state.", "Its Ce comes out tetravalent, with no moment, which is doubtful in a compound without N, O, F or Cl: in our tests Ce was trivalent in all 30 such compounds that had a gap and a measured structure, though most of their formulas ask for that. So the real crystal, if it exists, may have moments on Ce, and then a narrower gap or none, whatever the method's usual error."]}, "run_times": {"this_property": ["HSE06 single point with band energies (15 atoms, 25 k-points, bands at 3 k-points): 69 s on 16 vCPUs (AMD EPYC).", "r²SCAN+rVV10 single point with independent-particle optics (15 atoms, 50 k-points, 191 bands, k·p interpolation between the k-points): 44 s on 4 vCPUs (AMD EPYC).", "r²SCAN+rVV10 single point with independent-particle optics (15 atoms, 50 k-points, 1 k-point for the optics, 78 empty bands): 36 s on 4 vCPUs (AMD EPYC).", "Together these used 24 vCPU-minutes."]}}